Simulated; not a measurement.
{"formula": "Pt2Cm2O7", "space_group": "Fd-3m", "property": "altermagnetism and spin splitting", "method": {"name": "r²SCAN", "program": "dft", "known_error": "Its classing of a given order agreed with a second analysis for all 137 antiferromagnets in our tests, and r²SCAN overstated the largest splitting by 40% in the one metal that we set against photoemission (Yang et al., arXiv:2405.12575)."}, "notes": ["These values belong to the calculated collinear order, which may well not be the real one, and another order would have others.", "The remaining notes are on the crystal's structure and ground state.", "Nearly all the compounds of Cm from which the hull is built are copies of like elements' compounds, so a missing competing phase is likelier than usual.", "The gap in r²SCAN is typically 20 to 30% too narrow, by our tests.", "With spin–orbit coupling a gap in r²SCAN is usually too narrow, so it needn't be nearer the real one than the gap without.", "r²SCAN can choose the wrong magnetic order, or give one to a crystal that really has none."], "values": {"is_altermagnet": true, "largest_spin_moment_within_a_sphere_μB": 6.27, "wave_type": "d", "mean_splitting_in_the_top_1_eV_of_filled_states_eV": 0.061, "mean_splitting_in_the_bottom_1_eV_of_empty_states_eV": 0.031, "largest_splitting_in_those_filled_states_eV": 0.299, "is_clearly_below_other_sorts_of_order": false, "best_other_order_less_best_altermagnet_meV_per_magnetic_atom": 0.0}, "structure": {"origin_choice": 2, "cell": {"a": 10.387}, "sites": [["Pt", "16c", 0, 0, 0], ["Cm", "16d", 0.5, 0.5, 0.5], ["O", "8b", 0.375, 0.375, 0.375], ["O", "48f", 0.335, 0.125, 0.125]], "relaxed_in": "r²SCAN", "starting_structure": "a guess, made by putting other elements into another crystal's structure, with its cell estimated from like compounds, by learned potentials and a fit to DFT's volumes"}, "ground_state": {"method": "r²SCAN", "program": "dft", "energy_above_hull_meV_per_atom": 0, "magnetic_order": "antiferromagnetic"}, "notes_on_the_results": {"notes": ["In the calculated order, spins are opposed in 2/3 of the Cm–Cm pairs at 3.67 Å. The real crystal's pattern can be another.", "It is an altermagnet, of d-wave type. No translation or inversion takes one spin's atoms to the other's, but a fourfold screw rotation does. So the two spins' bands are split, with a sign that changes across two surfaces through Γ. Of the orders that were searched, the best that isn't an altermagnet lies within 0.5 meV per Cm of it, which is too close to rank. That compares the best order of each sort on the structure and k-points of the search's rougher runs, and so leaves out what each gains by relaxing. The two oppose about the same shares of the near pairs of spins, so a list of orders by those shares may show them as one. An order that alternates from cell to cell is no altermagnet. For each of the 3 distinct ways to double the cell, the one that is most like this order was also run, with no atom moved from this order's own relaxed structure. The lowest of those, which alternates across the (100) planes, lies within 0.5 meV per Cm of it, which is too close to rank. The energy that is given for the best other order counts the lowest of the doubled cells too.", "The splittings leave out spin–orbit coupling, and are between each band and the same band of the other spin at its k-point. A mean splitting is over a mesh of 251 k-points that is skewed to keep off the planes where symmetry allows no splitting. The largest splitting found in the top 1 eV of the filled states is 0.30 eV, between −0.95 and −0.65 eV from the valence top, at a point near k = (0.62, 0.32, 0.08). Bands are paired in order of energy, which understates a splitting where they cross. Here k is in the reciprocal axes of the conventional cell."]}, "run_times": {"this_property": ["r²SCAN single point with band energies (22 atoms, 5×5×5 k-mesh, bands at 125 k-points, spin-polarised): 70 s on 16 vCPUs (Intel Xeon).", "r²SCAN single point (22 atoms, 4×4×4 k-mesh, spin-polarised): 77 s on 4 vCPUs (Intel Xeon).", "r²SCAN single point, 3 runs (44 atoms, 32 k-points, spin-polarised): 56 to 90 s each on 16 vCPUs (Intel Xeon), summing to 3.4 min.", "Together these used 79 vCPU-minutes."]}}